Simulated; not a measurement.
{"formula": "ScHf5Si4", "space_group": "P4/m", "property": "magnetic moments under pressure", "method": {"name": "r²SCAN, from cells of slightly less and more volume with the shape and atoms relaxed, at 0 K", "program": "dft", "known_error": "In our tests of r²SCAN on three strongly magnetic metals, the net moment's fall with pressure was within 12% of the measured one in two of them, but three times too small in YFe₂, and in 29 crystals whose d ln m/d ln V was 1 or more, another meta-GGA found no magnetic order in half, and typically differed by a factor of two in the rest."}, "notes": ["The values leave out spin–orbit coupling."], "caution": "The crystal's structure or ground state is in some doubt; see the notes after the results.", "values": {"log_moment_slope_with_log_volume": -3.21, "hydrostatic_bulk_modulus_GPa": 140}, "structure": {"cell": {"a": 7.01, "c": 3.679}, "sites": [["Sc", "1a", 0, 0, 0], ["Hf", "1c", 0.5, 0.5, 0], ["Hf", "4k", 0.1753, 0.3313, 0.5], ["Si", "4j", 0.1237, 0.624, 0]], "relaxed_in": "r²SCAN", "starting_structure": "a calculated one from the Materials Project"}, "ground_state": {"method": "r²SCAN", "program": "dft", "energy_above_hull_meV_per_atom": 26, "magnetic_order": "ferromagnetic"}, "notes_on_the_results": {"notes": ["With 2% less and more volume (steps of 0.02 in ln V), and the shape and atoms relaxed, in the same magnetic order, the pressure changes by +2.90 and −2.69 GPa, which is a bulk modulus of 140 GPa. Each 1% of volume changes a by 0.30% and c by 0.41%.", "The integral of the spin density's size, which is 0.09 μB per atom, changes by +6.24% when squeezed and by −6.62% when stretched, so d ln m/d ln V is −3.21. The net moment changes by +0.059 and −0.059 μB per formula unit.", "The remaining notes are on the crystal's structure and ground state.", "DFT often gives a metal weak moments that the real one lacks, so this one's may not be real."]}, "run_times": {"this_property": ["r²SCAN relaxation in a fixed cell, 7 runs (10 atoms, 450 k-points, spin-polarised): from 22 s (2 steps) to 41 s (3 steps) on 16 vCPUs (AMD EPYC), summing to 3.7 min."]}}